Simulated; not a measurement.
{"property": "core-level binding energies and their shifts (XPS)", "surface": "amorphous SiO₂ with 4.1 OH per nm²", "species": "TiF4 (titanium tetrafluoride), adsorbed whole. Its Ti is bonded to 2 O of the surface. It accepts 2 hydrogen bonds.", "structure_from": "r²SCAN+rVV10 in our DFT code relaxed it, after a search with a learned potential. It's the lowest structure found in which the adsorbate stays whole, and its reactions, which may lead lower, weren't searched for. In that functional it lies at -1.15 eV from the clean slab and the free adsorbate.", "series": ["Core levels after adsorption of compounds of Ti on amorphous SiO₂ with 4.1 OH per nm², changing the ligands", "Core levels after adsorption of the compounds MF4 on amorphous SiO₂ with 4.1 OH per nm², changing the central atom M", "Core levels after adsorption of TiF4 on hydroxylated amorphous oxides, changing the oxide", "Core levels after adsorption of TiF4 on hydroxylated SiO₂, changing its form and face", "Core levels after adsorption of TiF4 on the metals, nitrides and oxides that meet in selective deposition, changing the surface"], "slab": "The slab was cut from a glass that the learned potential PET-MAD-S 1.6 quenched from the melt, and that r²SCAN+rVV10 relaxed to zero stress. Its lower part is held, and the cut bonds there are capped with H or OH. That potential chose which silanols to condense, and annealed the top, and r²SCAN+rVV10 then chose among several forms. Here its cell has 60 O, 29 Si, 12 H, Ti and 4 F in all, on 1.45 nm², which makes 0.69 of the added species per nm². This is one patch of 1.5 nm² of one glass, whose sites differ from each other and from other patches'. It has strained small rings, and hollows about 5 Å deep. The clean face is metastable, as a rearranged form of a slab of 101 atoms lies about 1.6 eV lower in r²SCAN+rVV10.", "definition": "A binding energy is the energy that takes one electron out of that atom's core shell, with the other electrons relaxed and the nuclei held, as in the main line of an X-ray photoelectron spectrum (XPS). It counts from the clean face's vacuum level, with the substrate's own lines held where they are on the clean face, as spectra are aligned in practice. A measured spectrum counts from the sample's Fermi level, and so lies several eV lower, so it's the distances between the lines here, the substrate's included, that compare with one. A shift is this line less the other, so that a positive one is a higher binding energy. Its initial-state part is the change in the depth of the shell's Kohn–Sham level without a hole, and its final-state part is the rest, which is negative where the hole is better screened. Satellites, multiplets and vibrations are left out.", "method": "Plane-wave PAW DFT in VASP 6.6.1, in r²SCAN, HSE06 and PBEsol, all on that one structure, with a cutoff of 450 eV, real-space projectors, Gaussian smearing of 0.05 eV, the Γ point, and the Coulomb kernel cut off across the vacuum. The PAW files are O, Si_GW, H, Ti_sv and F. Each energy is the difference of two self-consistent total energies, with and without the hole (ΔSCF). The hole is spherical and has no spin, and the rest of the core is frozen. The runs have no spin. The electron leaves the slab. Our own classical correction turns the thin slab, with a hole in every cell, into a thick solid with one hole. It treats the hole as a charge in a layered dielectric (after Komsa and Pasquarello, Phys. Rev. Lett. 110, 095505, 2013), whose permittivity is the slab's own answer to a field in r²SCAN. With a hole the bands' fillings are held, with few or no empty bands, so VASP's warnings of too few bands and of their order are expected. The energy is minimised until a step gains under 3 meV, or for at most 16 steps (twice, if those still gain over 30), in PBEsol from the ground state's orbitals, and then in each other functional from the last one's. That aims at the state which grows out of the ground state, though where the hole pulls an empty level down, electrons can drift into it. Charges are Bader's, from critic2, and count the hole's own. They're only a rough guide to a shift, since a hole makes its atom's basin swell, and the border between two atoms of one element moves easily. So a species' gain of Bader electrons overstates what the hole draws from the slab, most of all where its atom is bonded to the surface. A bond here is a distance within about 0.4 Å of the sum of two covalent radii.", "scale": "The calculation gives only differences, so each functional is made to match one measured line of each element, which no shift depends on: Ti 2p3/2 at 453.8 eV from the Fermi level in titanium (as given by the X-Ray Data Booklet), with HSE06 made to match r²SCAN on TiCl4 gas instead; F 1s at 694.31 eV in HF gas (as given by Beach, 1985); O 1s at 539.9 eV in H2O gas (as given by Ozaki et al., 2016); Si 2p3/2 at 107.1 eV in SiH4 gas (our estimate from the 107.3 eV that Ozaki et al., 2016 give for Si 2p, which we take for the doublet's centre). ", "known_errors": "Our lab check was on OH, water and small molecules on oxides, half of them on TiO₂. r²SCAN missed 14 measured shifts between two lines of one element in one sample by 0.30 eV on average, or 11% of their mean size (HSE06 by 0.31 eV and PBEsol by 0.29 eV), and by 1.1 at most, and had the right sign in 14 of the 14 of 0.2 eV or more. It missed 4 distances between lines of unlike elements by 0.34 eV on average, or 0.16% (HSE06 by 0.26 eV and PBEsol by 0.53 eV), and by 0.5 at most. That met our own marks. It had no case like this one, with such a species on this sort of substrate, so these values' errors may be larger. A transition metal's own line in a compound is less sure: r²SCAN missed 6 measured shifts of Ti, Cr, Fe and Co between gases by 0.45 eV on average, or 18% (HSE06 by 0.30 eV). The scale of Ti is set in a metallic crystal, and carries over to other materials less well. On such scales r²SCAN's binding energies of gases were off from measurements by -0.1 to +0.1 eV for Sn, -1.2 to -0.3 eV for Ti, -1.1 to -0.3 eV for Cr, +0.3 to +0.4 eV for Fe and +0.2 to +0.9 eV for Co (at most 0.3%), and no other element was tested. A distance between such a line and another element's has that error too, and shifts between like compounds should be surer. On the molecules by which we chose the PAW files, r²SCAN's shifts differed on average from those of all-electron PySCF, whose whole core relaxes, by 0.09 eV for Ti (3%; 3 molecules; 0.10 eV in the final-state part alone), 0.03 eV for F (3%; 8 molecules; 0.01 eV in the final-state part alone), 0.03 eV for O (2%; 8 molecules; 0.05 eV in the final-state part alone) and 0.18 eV for Si (7%; 6 molecules; 0.11 eV in the final-state part alone). In tests on a few insulators and semiconductors, a line moved by 0.03 eV on average and 0.16 at most with the holes twice as far apart, at the same coverage (21 holes, in PBEsol); by 0.03 eV on average and 0.10 at most with a thicker slab (9 holes, in PBEsol); by 0.01 eV on average and 0.08 at most with a finer k-mesh (15 holes, in PBEsol); by 0.03 eV on average and 0.13 at most with a cutoff of 600 eV and exact projectors (9 holes, in r²SCAN). Between our thin slabs of one compound, the distance of the substrate's own lines from each other varies by up to about 0.4 eV (0.7 in SrTiO₃). No shift of a surface species from a free molecule was checked against measurements, and such a one also has the error of the face's vacuum level. The lines are for this coverage, and include the field of the species in the other cells. In three PBEsol tests outside metals, a quarter of the coverage moved a line by 0.14 to 0.37 eV, or 14 to 27% of the species' change to the vacuum level. A line also depends on its structure: bonds 0.02 Å shorter moved one molecule's Hf 4f by 0.22 eV.", "substrate": {"about": "Its own lines are of a hole on one atom near the clean slab's middle, which is only 5 Å under its outermost atoms, moved by their initial-state shifts to the mean of that element's atoms there.", "binding_energy_eV": {"Si 2p3/2": {"r²SCAN": 108.86, "HSE06": 108.91, "PBEsol": 108.59}, "O 1s": {"r²SCAN": 538.2, "HSE06": 538.17, "PBEsol": 538.16}}, "standard_deviation_of_those_atoms'_levels_in_r²SCAN_eV": {"Si": 0.18, "O": 0.16}, "electronic_permittivity_in_the_slab's_middle_in_r²SCAN": 2.3, "change_of_the_vacuum_level_from_the_clean_face's_in_r²SCAN_eV": 0.71}, "lines": [{"line": "Ti 2p3/2", "atom": "Ti1", "which_is": "Ti in TiF4, bonded to 4 F, and to 2 O of the surface", "atoms_like_it_with_itself": 1, "bond_lengths_ang": {"F": [1.75, 1.78, 1.78, 1.87], "surface O": [2.21, 2.27]}, "height_over_the_clean_face's_outermost_heavy_atom_ang": 1.2, "rerun": "So r²SCAN and HSE06 were run again from r²SCAN's own ground state, which stops sooner, with less of that transfer, and those are the values here. Where a transfer is real, the first value may be the better one. PBEsol's correction for the images takes the new dipole too. At first r²SCAN gave 465.41 eV.", "doubt": "Its energy was slow to settle, probably as electrons drifted into a level that the hole pulls down. So every functional's value may include some or all of that transfer, and a measured line may be split, or lie higher. ", "binding_energy_eV": {"r²SCAN": 465.51, "HSE06": 465.86, "PBEsol": 465.0}, "shifts": [{"from": "free TiF4's Ti bonded to 4 F", "eV": {"r²SCAN": -1.86, "HSE06": -1.78, "PBEsol": -1.94}, "initial-state_part_in_r²SCAN_eV": -0.48, "final-state_part_in_r²SCAN_eV": -1.38}], "in_r²SCAN": {"bader_charge_without_and_with_the_hole_e": [2.44, 2.29], "species'_gain_of_bader_electrons_with_the_hole": 0.35, "correction_for_the_hole's_images_already_included_eV": 2.46}}, {"line": "F 1s", "atom": "F2", "which_is": "F in TiF4, bonded to Ti", "atoms_like_it_with_itself": 4, "bond_lengths_ang": {"Ti": [1.87]}, "hydrogen_bonds": ["accepted from O, 1.89 Å from the H"], "height_over_the_clean_face's_outermost_heavy_atom_ang": 0.2, "binding_energy_eV": {"r²SCAN": 690.51, "HSE06": 690.49, "PBEsol": 690.47}, "shifts": [{"from": "free TiF4's F bonded to Ti", "eV": {"r²SCAN": -2.31, "HSE06": -2.36, "PBEsol": -2.34}, "initial-state_part_in_r²SCAN_eV": -1.41, "final-state_part_in_r²SCAN_eV": -0.9}], "in_r²SCAN": {"bader_charge_without_and_with_the_hole_e": [-0.72, 0.01], "species'_gain_of_bader_electrons_with_the_hole": 0.12, "range_of_the_like_atoms'_initial-state_shifts_from_this_one_eV": [0.0, 0.39], "correction_for_the_hole's_images_already_included_eV": 2.41}}, {"line": "O 1s", "atom": "O3", "which_is": "surface O bonded to H and Si, and to Ti of the species", "atoms_like_it_with_itself": 1, "bond_lengths_ang": {"H": [0.99], "Si": [1.63], "species Ti": [2.27]}, "hydrogen_bonds": ["donated to O, 1.62 Å from the H"], "height_over_the_clean_face's_outermost_heavy_atom_ang": -0.6, "binding_energy_eV": {"r²SCAN": 538.56, "HSE06": 538.58, "PBEsol": 538.47}, "shifts": [{"from": "the substrate's own line", "eV": {"r²SCAN": 0.35, "HSE06": 0.41, "PBEsol": 0.31}, "initial-state_part_in_r²SCAN_eV": 0.06, "final-state_part_in_r²SCAN_eV": 0.29}], "in_r²SCAN": {"bader_charge_without_and_with_the_hole_e": [-1.51, -0.88], "correction_for_the_hole's_images_already_included_eV": 2.31}}, {"line": "O 1s", "atom": "O4", "which_is": "surface O bonded to H and Si, and to Ti of the species", "atoms_like_it_with_itself": 1, "bond_lengths_ang": {"H": [0.97], "Si": [1.66], "species Ti": [2.21]}, "height_over_the_clean_face's_outermost_heavy_atom_ang": -0.4, "binding_energy_eV": {"r²SCAN": 539.53, "HSE06": 539.57, "PBEsol": 539.42}, "shifts": [{"from": "the substrate's own line", "eV": {"r²SCAN": 1.33, "HSE06": 1.4, "PBEsol": 1.26}, "initial-state_part_in_r²SCAN_eV": 0.9, "final-state_part_in_r²SCAN_eV": 0.43}], "in_r²SCAN": {"bader_charge_without_and_with_the_hole_e": [-1.46, -0.87], "correction_for_the_hole's_images_already_included_eV": 2.31}}], "agreement_of_the_functionals": {"shifts_whose_sign_they_agree_on": 4, "shifts_whose_sign_they_disagree_on": 0, "their_mean_span": "0.11 eV, or 8% of the shifts' mean size"}, "clean_face's_top_atoms'_binding_energies_in_r²SCAN_eV": ["O bonded to H and Si, 0.0 Å deep: 537.80", "O bonded to H and Si, 0.4 Å deep: 538.92", "O bonded to 2 Si, 2.8 Å deep: 538.15"], "structure": {"about": "In Å, with z along the outward normal. The atoms with lines are numbered, and the rest of the species and the slab's nearest atoms follow.", "cell_ang": [[12.048, 0.0, 0.0], [-0.184, 12.041, 0.0], [0.0, 0.0, 23.0]], "atoms": ["Ti1 0.00 0.00 0.00", "F2 0.31 -1.57 -0.97", "O3 -1.41 0.38 -1.74", "O4 1.42 0.58 -1.58", "F 1.25 -0.29 1.19", "F -0.12 1.77 0.14", "F -1.45 -0.63 0.82", "H 1.59 -0.26 -2.03", "H -2.06 -0.37 -1.71", "Si -1.63 1.73 -2.63", "Si 1.33 1.92 -2.55", "H 1.25 -3.21 -1.00", "H -2.36 -1.97 -0.43", "O -2.66 -1.82 -1.33", "O -0.17 2.46 -2.64", "O 1.83 1.43 -4.03", "O -2.75 2.66 -1.98", "O 2.31 3.07 -1.95", "O -1.94 1.31 -4.19", "O 1.39 -3.98 -1.56", "O -1.12 -3.75 -2.50", "Si 0.44 -4.04 -2.86", "O 0.83 -2.90 -3.94", "O -2.74 -1.95 -3.86", "Si -2.49 -2.89 -2.54", "H -2.81 3.61 -2.16"]}, "run_times": ["the ground state of a slab in VASP, in PBEsol and then r²SCAN and then HSE06, with its answer to a field (106 atoms): 869 s on 16 vCPUs (AMD EPYC).", "a core hole of a slab in VASP, in PBEsol and then r²SCAN and then HSE06, 4 runs (106 atoms): 549 to 936 s each on 16 vCPUs (AMD EPYC, Intel Xeon).", "a core hole of a slab in VASP, in r²SCAN and then HSE06 (106 atoms): 579 s on 16 vCPUs (Intel Xeon)."]}